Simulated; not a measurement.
{"formula": "WB", "space_group": "Cmcm", "property": "dilute substitutional solute", "of": {"solute": "O", "on_the_site_of": "B"}, "method": {"name": "r²SCAN supercell, relaxed in a fixed cell and corrected for its strain", "program": "dft", "known_error": "In pure non-magnetic metals, plain r²SCAN missed 22 measured heats of solution by 0.13 eV on average and up to 0.5, 32 changes of volume by 0.6 Å³ and up to 3.8, with transition metals' the worst, and 18 bindings with a vacancy by 0.07 eV and up to 0.2, and all three heats at saturation were 0.3 to 0.7 eV too high; no compound was checked."}, "notes": ["One atom of O took the place of one of B in a supercell of 72 atoms that repeats every 9.5 Å, and the atoms were relaxed in the fixed cell.", "The values leave out spin–orbit coupling.", "The remaining notes are on the crystal's structure and ground state.", "A real form can lie above another if it is made at high pressure or temperature. DFT can also misrank two forms, as r²SCAN puts rutile above anatase, and hcp Co above bcc."], "values": {"replaces": "B", "heat_of_solution_from_its_element_eV": 0.22, "chemical_potential_of_the_replaced_atom_for_that_heat_from_its_element_eV": -0.66, "heat_of_solution_at_saturation_eV": 4.02, "change_of_volume_Å3_per_solute_atom": 3.2}, "structure": {"cell": {"a": 3.161, "b": 8.456, "c": 3.096}, "sites": [["W", "4c", 0, 0.1446, 0.25], ["B", "4c", 0, 0.4387, 0.25]], "relaxed_in": "r²SCAN", "starting_structure": "a calculated one from the Materials Project"}, "ground_state": {"method": "r²SCAN", "program": "dft", "energy_above_hull_meV_per_atom": 15, "magnetic_order": "none"}, "notes_on_the_results": {"notes": ["Its heat of solution on B is 0.22 eV, counted from O₂ molecules. That is for the growth of the host that favours the solute most, with a chemical potential, counted from the element at 0 K, of −0.66 eV for B, in equilibrium with solid W₂B from the Materials Project. At saturation the heat on B is 4.02 eV, with chemical potentials, counted from the elements at 0 K, of −3.80 eV for O and −0.66 eV for B, in equilibrium with solid W₂B from the Materials Project and solid B₂O₃ from the Materials Project. The higher the heat at saturation, the less dissolves there. The other elements' sites weren't calculated, and may be cheaper.", "Relaxing moves the nearest atoms: 2 B by 0.08 Å outwards. The O ends 0.85 Å off the site, and as nearest neighbours has 5 W at 1.91 to 2.23 Å. By the cell's stress and the host's bulk modulus, each atom of O would swell the crystal by 3.2 Å³, or 31% of a mean atom's volume. For the fixed cell's strain, 0.01 eV has been taken off its energy there. This state has no moments, and no run started with one on the solute.", "No site between the atoms was calculated. The cell was relaxed again after the O had been pushed 0.3 Å off its place, so that no symmetry could hold it. That gained no more than 0.02 eV. A lower form may still have been missed. Zero-point motion and the entropy of vibrations are left out.", "The remaining notes are on the crystal's structure and ground state.", "The crystal lies 15 meV per atom above another structure of this formula, a measured one (COD 9008954) in space group I4_1/amd."]}, "run_times": {"this_property": ["Choice of a supercell: 4 s on 16 vCPUs (AMD EPYC).", "r²SCAN single point, 3 runs (4 atoms, 3,780 k-points): 32 to 61 s each on 4 vCPUs (Intel Xeon), summing to 2.2 min.", "r²SCAN single point, 2 runs (72 atoms): 99 s (3×3×3 k-mesh, spin-polarised) and 3.7 min (210 k-points) on 16 vCPUs (AMD EPYC).", "r²SCAN relaxation in a fixed cell, 3 runs (72 atoms, 3×3×3 k-mesh): from 50 s (4 steps) to 79 s (6 steps) on 16 vCPUs (AMD EPYC), summing to 3.4 min.", "Together these used 2.5 vCPU-hours.", "Its runs, timed or not, include those on the perfect crystal, but not any shared ones behind its elements' energies and its competing phases."]}}